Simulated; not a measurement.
{"formula": "Sc2FeRu2Rh3B2", "space_group": "Pbam", "property": "altermagnetism and spin splitting", "method": {"name": "r²SCAN", "program": "The DFT code and BoltzTraP2 26.3.1", "known_error": "Its classing of a given order agreed with a second analysis for all 137 antiferromagnets in our tests, and r²SCAN overstated the largest splitting by 40% in the one metal that we set against photoemission (Yang et al., arXiv:2405.12575)."}, "notes": ["These values belong to the calculated collinear order, which may well not be the real one, and another order would have others.", "The remaining notes are on the crystal's structure and ground state.", "r²SCAN puts the magnetic metals Cr, Fe and Co too low in energy beside many of their compounds, so one that has been made can seem unstable, most of all where that element is among its competing phases.", "r²SCAN can give a metal moments that are too large, or that the real one lacks, and can choose the wrong order."], "caution": "Some of these results are doubtful; see the notes after them.", "structure": {"cell": {"a": 9.233, "b": 9.325, "c": 3.024}, "sites": [["Sc", "4g", 0.1756, 0.3236, 0], ["Fe", "2a", 0, 0, 0], ["Ru", "4h", 0.0699, 0.7853, 0.5], ["Rh", "2d", 0, 0.5, 0.5], ["Rh", "4h", 0.2165, 0.0706, 0.5], ["B", "4g", 0.121, 0.631, 0]], "relaxed_in": "r²SCAN", "starting_structure": "a calculated one from the Materials Project"}, "values": {"is_altermagnet": true, "largest_spin_moment_within_a_sphere_μB": 3.32, "wave_type": "d", "mean_splitting_in_the_top_1_eV_of_filled_states_eV": 0.024, "mean_splitting_in_the_bottom_1_eV_of_empty_states_eV": 0.029, "largest_splitting_in_those_filled_states_eV": 0.182, "largest_spin_polarisation_of_a_current_percent": 6, "is_clearly_below_other_sorts_of_order": false, "best_other_order_less_best_altermagnet_meV_per_magnetic_atom": -1.3}, "ground_state": {"method": "r²SCAN", "program": "dft", "energy_above_hull_meV_per_atom": 21, "magnetic_order": "antiferromagnetic"}, "notes_on_the_results": {"notes": ["In the calculated order, spins are parallel out to 6.05 Å, and opposed in all of the Fe–Fe pairs at 6.56 Å and in all at 7.22 Å. The real crystal's pattern can be another.", "It is an altermagnet, of d-wave type. No translation or inversion takes one spin's atoms to the other's, but a twofold screw rotation does. So the two spins' bands are split, with a sign that changes across two surfaces through Γ. Of the orders that were searched, the best that isn't an altermagnet lies within 4 meV per Fe of it, which is too close to rank. That compares the best order of each sort on the structure and k-points of the search's rougher runs, and so leaves out what each gains by relaxing. The two oppose about the same shares of the near pairs of spins, so a list of orders by those shares may show them as one. An order that alternates from cell to cell is no altermagnet. For each of the 7 distinct ways to double the cell, the one that is most like this order was also run, with no atom moved from this order's own relaxed structure. The lowest of those, which alternates across the (010) planes, lies within 4 meV per Fe of it, which is too close to rank. The energy that is given for the best other order counts the lowest of the doubled cells too.", "The splittings leave out spin–orbit coupling, and are between each band and the same band of the other spin at its k-point. A mean splitting is over a mesh of 251 k-points that is skewed to keep off the planes where symmetry allows no splitting. The largest splitting found in the top 1 eV of the filled states is 0.18 eV, between −0.11 and +0.07 eV from the Fermi level, at a point near k = (0.4, 0.2, 0.2). Bands are paired in order of energy, which understates a splitting where they cross. By BoltzTraP2, at 300 K and with one relaxation time for both spins, a current is polarised by up to 6%, one way roughly along [1 1 0] and the other way roughly along [1 −1 0]. Here k is in the reciprocal axes of the conventional cell."]}, "run_times": {"this_property": ["r²SCAN single point with band energies (20 atoms, 352 k-points, bands at 125 k-points, spin-polarised): 1.8 min on 16 vCPUs (Intel Xeon).", "BoltzTraP2, band interpolation and Boltzmann transport for one spin (20 atoms, 13 bands, 208 irreducible k-points): 2 s on 16 vCPUs (AMD EPYC).", "r²SCAN single point, 8 runs (spin-polarised): from 40 s to 2.9 min (both of those: 40 atoms, 96 k-points) on 16 vCPUs, summing to 11 min.", "Together these used 3.3 vCPU-hours."]}}